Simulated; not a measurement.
{"formula": "Ta2NbRu", "space_group": "P4/mmm", "property": "electric field gradients and quadrupole couplings", "method": {"name": "r²SCAN", "program": "dft", "known_error": "In our tests on 74 crystals, 83 quadrupole couplings of various elements lay typically 10% from the measured ones, and within 25% four times in five, though small ones can be far off."}, "notes": ["The gradients are for atoms at rest. Vzz is the tensor's principal value of largest size. A coupling is the size of eQVzz/h, for the isotope's tabulated quadrupole moment Q (Stone, IAEA, INDC(NDS)-0833, 2021).", "Spin–orbit coupling is left out, which can move the gradients at and beside Ta. In our tests it moved some heavy elements' by next to nothing, and Bi's in Bi₂Se₃ by over half."], "caution": "Some of these results are doubtful; see the notes after them.", "values": {"sites": {"Ta": {"Vzz_1e21_V_per_m2": 5.97, "asymmetry": 0.14, "isotope": "181Ta", "quadrupole_coupling_size_MHz": 457, "highest_NQR_line_MHz": 97.8}, "Nb": {"Vzz_1e21_V_per_m2": -6.39, "asymmetry": 0.0, "Vzz_axis": "along c", "isotope": "93Nb", "quadrupole_coupling_size_MHz": 49.4, "highest_NQR_line_MHz": 8.24}, "Ru": {"Vzz_1e21_V_per_m2": 9.39, "asymmetry": 0.0, "isotope": "101Ru", "quadrupole_coupling_size_MHz": 104, "highest_NQR_line_MHz": 31.3}}}, "structure": {"cell": {"a": 4.556, "c": 3.207}, "sites": [["Ta", "2e", 0, 0.5, 0.5], ["Nb", "1a", 0, 0, 0], ["Ru", "1c", 0.5, 0.5, 0]], "relaxed_in": "r²SCAN", "starting_structure": "a calculated one from the Open Quantum Materials Database"}, "ground_state": {"method": "r²SCAN", "program": "dft", "energy_above_hull_meV_per_atom": 0, "magnetic_order": "none"}, "notes_on_the_results": {"notes": ["By Löwdin's projections, Nb's d orbitals hold 4.56 electrons, and dxy + dx²−y² − (dxz + dyz)/2 − dz² is 0.00, with z along the axis of Vzz. These counts move charge from anions to cations, so they compare only between sites with like neighbours, and to about 0.03 electron. A positive imbalance makes Vzz more positive, but uneven p orbitals, which aren't counted, often outweigh it.", "At Ta and Ru, a coarser mesh of k-points may change the gradient by up to a quarter, or by 0.04 × 10²¹ V/m² where it is small."]}, "run_times": {"this_property": ["r²SCAN single point with electric field gradients (4 atoms, 14,904 k-points): 15 s on 16 vCPUs (AMD EPYC).", "r²SCAN single point with electric field gradients (4 atoms, 5,746 k-points): 35 s on 4 vCPUs (Intel Xeon).", "r²SCAN single point (4 atoms, 3,146 k-points): 20 s on 4 vCPUs (AMD EPYC).", "Together these used 7.7 vCPU-minutes."]}}